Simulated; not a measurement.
{"formula": "Ca2Ag9In", "space_group": "R-3m", "property": "plasma frequency and Fermi velocity", "method": {"name": "r²SCAN", "program": "The DFT code and BoltzTraP2 26.3.1", "known_error": "In our tests on 28 metals, its plasma frequencies missed the measured ones by 13% in the median and were mostly too high, most of all in the magnets Fe and FeSn, at 1.7 and 2.6 times the measured."}, "notes": ["BoltzTraP2 interpolated the bands from 1794 irreducible k-points. The sums over the Fermi surface are at 300 K, without spin–orbit coupling. The plasma frequency is Drude's, unscreened. All electrons are taken to have one mean free path λ, which isn't calculated. Correlations that make electrons heavier are left out."], "values": {"plasma_frequency_eV": 4.89, "rms_fermi_velocity_1e5_m_per_s": 7.99, "resistivity_times_mean_free_path_1e-16_ohm_m2": 17.3, "lowest_plasma_frequency_eV": 4.81, "highest_plasma_frequency_eV": 5.04, "resistivity_times_mean_free_path_along_best_axis_1e-16_ohm_m2": 17.2, "resistivity_times_mean_free_path_along_worst_axis_1e-16_ohm_m2": 17.4}, "structure": {"cell": {"a": 5.598, "c": 27.671}, "sites": [["Ca", "6c", 0, 0, 0.3644], ["Ag", "3a", 0, 0, 0], ["Ag", "6c", 0, 0, 0.1666], ["Ag", "18h", 0.1649, 0.8351, 0.749], ["In", "3b", 0, 0, 0.5]], "relaxed_in": "r²SCAN", "starting_structure": "a calculated one from the Alexandria database"}, "ground_state": {"method": "r²SCAN", "program": "dft", "energy_above_hull_meV_per_atom": 91, "magnetic_order": "none"}, "notes_on_the_results": {"notes": ["The plasma frequency is 4.81 eV in the ab plane and 5.04 along c, with a root mean square of 4.89. On their own k-mesh, these sums have 0.30 states per eV and atom at the Fermi level.", "The resistivity times λ is 17.4 × 10⁻¹⁶ Ω m² in the ab plane and 17.2 along c, with a harmonic mean of 17.3."]}, "run_times": {"this_property": ["r²SCAN single point with band energies (12 atoms, 196 k-points, bands at 42 k-points): 39 s on 4 vCPUs (Intel Xeon).", "r²SCAN single point with band energies, 10 runs (12 atoms, 196 k-points): from 12 s (bands at 98 k-points) to 42 s (bands at 663 k-points) on 16 vCPUs, summing to 5.2 min.", "BoltzTraP2, band interpolation and Boltzmann transport, 5 runs (12 atoms, 8 bands): from 7 s (42 irreducible k-points) to 38 s (1,794 irreducible k-points) on 4 vCPUs (AMD EPYC), summing to 83 s.", "Together these used 91 vCPU-minutes."]}}